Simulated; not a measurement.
{"title": "Diffusion of Li through HfC, by Hf vacancies", "series": ["Guests in HfC, on the Hf site", "Li in conducting carbides, on a metal's site"], "method": "Plane-wave PAW DFT in our DFT code, in a neutral periodic cell of the ideal crystal, of fixed size, at 0 K, with no zero-point energy or spin–orbit coupling. The learned potentials PET-MAD-S 1.6 and PET-OMat-S 1.0 proposed starting structures, and give none of the values. r²SCAN relaxed them with quicker settings: a 2×2×2 k-mesh, a smearing of 0.2 eV, coarser grids, larger cores for a host's late metals, and plane waves that fade out around 390 eV. r²SCAN's energies are single points at those structures, on a 5×5×5 mesh (interpolated from a coarser one) with that cutoff at 390 eV and a search for lower electronic and magnetic states, and are extrapolated from a smearing of 0.1 eV to none. PBEsol, RPBE and optB86b-vdW gave single points on the coarse mesh, with spin only where r²SCAN has moments and with those structures stretched to each one's own lattice, and take r²SCAN's correction for the mesh.", "search": "As the barrier was high, each potential led a search of its own. In the one that is kept, the potential found 102 forms and tried 344 paths between them. Over both, r²SCAN made 82 relaxations, screened the saddles that could matter by single points, and made 66 climbing-image elastic bands, from bent starts. No saddle's vibrations were calculated. The search allows one vacancy, within 6.0 Å of the guest, and at most one host atom on a wrong site, so it leaves out clusters of vacancies. This is diffusion through the perfect lattice, while in a real film grain boundaries are often much faster.", "definitions": "The migration barrier is the highest saddle of the lowest path found on which the guest can travel without end, over the defect's lowest form. The pair has to travel as a whole, so the vacancy must also get round the guest, or leave it and come back. A binding energy is positive where the two attract. The activation energies are the highest saddle over the lone guest on its site, with and without the cost of making the vacancy, and hold at low temperature while few guests are paired. But where a vacancy costs less than the binding energy, most guests on these sites are paired in equilibrium, so the one with equilibrium vacancies counts from the pair, and equals the migration barrier. Clusters aren't allowed for. A guest that prefers another sort of site has to pay that difference too. A removed host atom goes to a reservoir at either of two limits. Each is where the host meets that pure element (hexagonal close-packed Hf; diamond) or, if that comes first, where the other element's vacancies cost nothing. Each method has its own limits, which are named as in r²SCAN. These are outer bounds, which ignore antisites, the host's other compounds and any that the guest would form. A relaxation volume is by how much the defect would swell a free crystal, and directions are on the conventional cell's three axes.", "known_errors": "Against measurements, the main method's activation energies with equilibrium vacancies, taken at a pure element's chemical potential or midway between the two and not at these records' narrower limits, were 51% off on average (2.25 eV, and at worst 101% too high, for Mo in MoSi₂) for 10 cases in TiC, ZrC, NbC, NiAl, MoSi₂, TiSi₂, CoSi₂ and TiN, and 9 were too high. That misses our mark for the values. The other functionals erred alike. The cell's size and the search's limits explain a part. The rest, which wasn't tested, is probably that real samples are off stoichiometry, and diffuse by clusters of defects or along boundaries. So diffusion in a real film may be many decades faster. The barrier wasn't checked apart from the other terms. In tests, a final mesh 1.6 times as dense moved 9 barriers by 0.01 eV on average (0.4% of their size, and 0.03 eV at most), and 21 vacancies' formation energies by 0.03 eV on average (1.4% of their size, and 0.13 eV at most). Cells of twice the size moved 14 barriers by 0.09 eV on average (3.0% of their size, and 0.39 eV at most), and 12 vacancies' formation energies by 0.07 eV on average (2.3% of their size, and 0.29 eV at most). VASP in our DFT code's place moved 7 barriers by 0.01 eV on average (0.3% of their size, and 0.02 eV at most), and 4 vacancies' formation energies by 0.01 eV on average (0.3% of their size, and 0.02 eV at most). The search can miss a lower path or form. Of 53 routes that a test searched again, twice as hard and with other potentials, 4 ended with a saddle or a resting form over 0.1 eV lower, and 2 with one that much higher, by up to 23% of the barrier. Binding energies are less sure in proportion. The denser mesh moved 7 of them by 0.03 eV on average (9% of their size, and 0.06 eV at most), and the larger cells moved 10 by 0.04 eV (10%, and 0.14 eV at most).", "host": {"name": "HfC", "structure": "rock salt", "space_group": "Fm-3m (225)", "r²SCAN lattice constants, Å": [4.641, 4.641, 4.641], "r²SCAN bulk modulus, GPa": 245, "supercell": "128 sites, at least 13.13 Å from their images", "formation energy, eV per atom": {"r²SCAN": -1.14, "PBEsol": -1.0, "RPBE": -0.97, "optB86b-vdW": -1.05}, "r²SCAN mean Bader charges, e": {"Hf": 2.07, "C": -2.07}, "r²SCAN chemical potentials, in eV from the pure elements'": {"Hf-rich (where C vacancies cost nothing)": {"Hf": -0.84, "C": -1.44}, "C-rich": {"Hf": -2.28, "C": 0.0}}}, "values": {"migration barrier, eV": {"r²SCAN": 4.71, "PBEsol": 5.24, "RPBE": 4.72, "optB86b-vdW": 4.78}, "vacancy's formation energy, eV": {"against pure Hf": {"r²SCAN": 9.13, "PBEsol": 9.01, "RPBE": 8.19, "optB86b-vdW": 9.04}, "Hf-rich (where C vacancies cost nothing)": {"r²SCAN": 8.29, "RPBE": 7.36, "optB86b-vdW": 8.36}, "C-rich": {"r²SCAN": 6.85, "RPBE": 6.24, "optB86b-vdW": 6.94}}, "activation energy with equilibrium vacancies, eV": {"Hf-rich (where C vacancies cost nothing)": {"r²SCAN": 10.64, "PBEsol": 10.38, "RPBE": 9.63, "optB86b-vdW": 10.66}, "C-rich": {"r²SCAN": 9.2, "PBEsol": 9.16, "RPBE": 8.51, "optB86b-vdW": 9.24}}, "the lone vacancy": "It rebuilds itself, which gains 0.72 eV in r²SCAN with the quicker settings. Empty or shared sites: Hf, C. An atom of C lies off the sites, 1.35 Å from an atom of C.", "binding energy of the lowest pair, eV": {"r²SCAN": 2.37}, "activation energy at a fixed concentration of vacancies, eV": {"r²SCAN": 2.35}, "the path's highest hop that moves the guest": {"in which": "the guest moves 3.48 Å", "its top over the lowest pair, eV": {"r²SCAN": 1.79, "PBEsol": 2.49, "RPBE": 1.92, "optB86b-vdW": 1.96}}, "directions": "That barrier is for travel in all three dimensions."}, "rates": {"about": "Each is log₁₀ of a rate in s⁻¹, as ν exp(−E/kT) with that functional's energy. ν is 3 THz, the frequency in a sine-shaped well of the limiting hop's r²SCAN height, length and mass. That leaves out the entropy and the number of equivalent hops, which can add two or more decades, and an error of 0.1 eV is 0.75 decades at 400 °C.", "one pair's passages over the highest saddle": {"100 °C": {"r²SCAN": -51.2, "PBEsol": -58.3, "RPBE": -51.2, "optB86b-vdW": -52.1}, "400 °C": {"r²SCAN": -22.8, "PBEsol": -26.8, "RPBE": -22.8, "optB86b-vdW": -23.3}, "800 °C": {"r²SCAN": -9.7, "PBEsol": -12.1, "RPBE": -9.7, "optB86b-vdW": -10.0}}}, "the lowest form, in r²SCAN": {"form": "The guest is on a site of Hf, 0.24 Å from its centre. Empty or shared sites: C (2.5 Å from the guest), C (2.5 Å from the guest), Hf (3.5 Å from the guest). An atom of C (4.1 Å from the guest) lies off the sites, 1.48 Å from an atom of C. An atom of C (4.1 Å from the guest) lies off the sites, 1.48 Å from an atom of C.", "guest's nearest atoms' distances, Å": {"C": [2.22, 2.23, 2.36, 2.37]}, "guest's Bader charge, e": 0.86, "guest's Bader volume, Å³": 3.5, "guest's moment, μB": 0.0, "relaxation volume, Å³": -3.8}, "the highest saddle, in r²SCAN": {"on a hop in which": "an atom of Hf moves 3.3 Å", "guest's nearest atoms' distances, Å": {"C": [1.94, 2.08, 2.08, 2.19, 2.52]}, "guest's Bader charge, e": 0.85, "guest's Bader volume, Å³": 2.7, "guest's moment, μB": 0.0, "relaxation volume, Å³": 4.0, "atoms around the guest (x y z from it, Å)": "C 1.37 1.36 0.18; C -2.02 0.38 0.31; C 0.38 -2.02 0.31; C 0.38 0.37 -2.12; C 0.56 2.42 0.39; C 2.43 0.56 0.39; Hf -1.92 -1.92 0.30; Hf -1.93 0.38 -2.04; Hf 0.38 -1.93 -2.04; Hf 1.46 1.46 2.52; Hf -1.95 2.63 0.34; Hf 2.64 -1.95 0.34; Hf -2.05 0.39 2.59; Hf 0.39 -2.05 2.59; Hf 0.40 2.67 -2.06; Hf 2.67 0.40 -2.06; C -1.92 -1.93 -2.04"}, "path": {"about": "Energies here are r²SCAN's with the quicker settings, over form A, which is the lowest with the final ones. These hops can be repeated without end, and each round advances the guest by 1.64 Å along [1 1 0] on average.", "forms": {"A": {"energy, eV": 0.0, "form": "The guest is on a site of Hf, 0.24 Å from its centre. Empty or shared sites: C (2.5 Å from the guest), C (2.5 Å from the guest), Hf (3.5 Å from the guest). An atom of C (4.1 Å from the guest) lies off the sites, 1.48 Å from an atom of C. An atom of C (4.1 Å from the guest) lies off the sites, 1.48 Å from an atom of C."}, "B": {"energy, eV": 0.12, "form": "The guest is on a site of Hf, 0.26 Å from its centre. Empty or shared sites: C (2.5 Å from the guest), C (2.5 Å from the guest), Hf (3.5 Å from the guest). An atom of C (4.1 Å from the guest) lies off the sites, 1.48 Å from an atom of C. An atom of C (4.1 Å from the guest) lies off the sites, 1.41 Å from an atom of C."}, "C": {"energy, eV": 0.5, "form": "The guest is on a site of Hf, 0.22 Å from its centre. Empty or shared sites: C (2.5 Å from the guest), C (2.5 Å from the guest), Hf (3.5 Å from the guest). An atom of C (3.5 Å from the guest) lies off the sites, 1.41 Å from an atom of C. An atom of C (4.5 Å from the guest) lies off the sites, 1.49 Å from an atom of C."}, "D": {"energy, eV": 0.31, "form": "The guest is on a site of Hf, 0.25 Å from its centre. Empty or shared sites: C (2.5 Å from the guest), C (2.5 Å from the guest), Hf (3.5 Å from the guest). An atom of C (3.4 Å from the guest) lies off the sites, 1.38 Å from an atom of C. An atom of C (4.0 Å from the guest) lies off the sites, 1.46 Å from an atom of C."}, "E": {"energy, eV": 0.52, "form": "The guest is on a site of Hf, 0.24 Å from its centre. Empty or shared sites: C (2.5 Å from the guest), C (2.5 Å from the guest), Hf (3.5 Å from the guest). An atom of C (3.1 Å from the guest) lies off the sites, 1.33 Å from an atom of C. An atom of C (3.1 Å from the guest) lies off the sites, 1.33 Å from an atom of C."}, "F": {"energy, eV": 0.17, "form": "The guest is on a site of Hf, 0.19 Å from its centre. Empty or shared sites: C (2.5 Å from the guest), Hf (3.5 Å from the guest). An atom of C (3.0 Å from the guest) lies off the sites, 1.32 Å from an atom of C."}, "G": {"energy, eV": 0.2, "form": "The guest is on a site of Hf, 0.16 Å from its centre. Empty or shared sites: C (2.5 Å from the guest), Hf (3.4 Å from the guest). An atom of C (3.7 Å from the guest) lies off the sites, 1.33 Å from an atom of C."}, "H": {"energy, eV": 1.29, "form": "The guest is on a site of Hf, 0.31 Å from its centre. Empty or shared sites: C (2.6 Å from the guest), Hf (3.6 Å from the guest). An atom of C (2.1 Å from the guest) lies off the sites, 1.29 Å from an atom of C."}, "I": {"energy, eV": 1.1, "form": "The guest is on a site of Hf, 0.6 Å from its centre. Empty or shared sites: C (2.7 Å from the guest), Hf (3.8 Å from the guest). An atom of C (1.9 Å from the guest) lies off the sites, 1.31 Å from an atom of C."}, "J": {"energy, eV": 1.41, "form": "The guest is on a site of Hf, 0.51 Å from its centre. Empty or shared sites: C (2.0 Å from the guest), Hf (3.4 Å from the guest). An atom of C (1.9 Å from the guest) lies off the sites, 1.32 Å from an atom of C."}}, "hops": [{"from": "A", "to": "B", "in which": "an atom of C moves 0.87 Å", "top, eV": 0.33}, {"from": "B", "to": "C", "in which": "an atom of C moves 1.1 Å and an atom of C moves 1.07 Å", "top, eV": 0.96}, {"from": "C", "to": "D", "in which": "an atom of C moves 1.02 Å", "top, eV": 0.95}, {"from": "D", "to": "E", "in which": "an atom of C moves 1.01 Å", "top, eV": 0.74}, {"from": "E", "to": "F", "in which": "an atom of C moves 1.95 Å", "top, eV": 1.41}, {"from": "F", "to": "G", "in which": "an atom of C moves 1.26 Å", "top, eV": 0.89}, {"from": "G", "to": "H", "in which": "an atom of C moves 1.81 Å", "top, eV": 2.19}, {"from": "H", "to": "I", "in which": "an atom of C moves 1.4 Å", "top, eV": 1.97}, {"from": "I", "to": "I", "in which": "an atom of Hf moves 3.3 Å", "top, eV": 4.77}, {"from": "I", "to": "H", "in which": "an atom of C moves 1.4 Å", "top, eV": 1.97}, {"from": "H", "to": "J", "in which": "an atom of C moves 2.13 Å", "top, eV": 3.06}, {"from": "J", "to": "G", "in which": "the guest moves 3.48 Å", "top, eV": 1.89}, {"from": "G", "to": "F", "in which": "an atom of C moves 1.26 Å", "top, eV": 0.89}, {"from": "F", "to": "E", "in which": "an atom of C moves 1.95 Å", "top, eV": 1.41}, {"from": "E", "to": "D", "in which": "an atom of C moves 1.01 Å", "top, eV": 0.74}, {"from": "D", "to": "C", "in which": "an atom of C moves 1.02 Å", "top, eV": 0.95}, {"from": "C", "to": "B", "in which": "an atom of C moves 1.1 Å and an atom of C moves 1.07 Å", "top, eV": 0.96}, {"from": "B", "to": "A", "in which": "an atom of C moves 0.87 Å", "top, eV": 0.33}]}, "run_times": ["r²SCAN relaxation of the perfect supercell, in our DFT code (128 atoms): 133 s on 16 vCPUs (AMD EPYC).", "r²SCAN single points at the full cutoff, on the fine mesh with a search for lower electronic states, and on the coarse mesh, in our DFT code, 2 runs (127 to 128 atoms): 669 to 695 s each on 32 vCPUs (AMD EPYC).", "single points in PBEsol, RPBE, optB86b-vdW, in our DFT code, 2 runs (127 to 128 atoms): 291 to 339 s each on 8 vCPUs (AMD EPYC, Intel Xeon).", "relaxations of a reference crystal or molecule in each functional, in our DFT code, 8 runs (2 to 8 atoms): 4 to 20 s each on 8 vCPUs (AMD EPYC).", "a search for forms and paths with the learned potential PET-OMat-S 1.0, which only proposes structures (127 atoms): 2,833 s on 8 vCPUs (AMD EPYC).", "a stretch of the search for the lowest path, which is many r²SCAN relaxations and elastic bands, in our DFT code, 2 runs (127 atoms): 506 to 1,645 s each on one H100.", "a search for forms and paths with the learned potential PET-MAD-S 1.6, which only proposes structures (127 atoms): 8,237 s on 8 vCPUs (AMD EPYC).", "r²SCAN single points at the full cutoff, on the fine mesh with a search for lower electronic states, and on the coarse mesh, in our DFT code, 5 runs (127 to 128 atoms): 38 to 195 s each on one H100.", "single points in PBEsol, RPBE, optB86b-vdW, in our DFT code, 2 runs (127 to 128 atoms): 21 to 47 s each on one H100.", "a search for single sites' forms with the learned potential PET-OMat-S 1.0, which only proposes structures, 2 runs (127 to 128 atoms): 65 to 692 s each on 4 vCPUs (AMD EPYC, Intel Xeon).", "r²SCAN relaxations of one site, in our DFT code, 2 runs (127 to 128 atoms): 172 to 1,408 s each on 8 vCPUs (AMD EPYC, Intel Xeon 6975P-C)."]}